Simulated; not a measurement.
{"material": "amorphous Al₀.₆Hf₀.₄O₁.₄₆N₀.₁₆ on GaN", "family": "amorphous insulators on GaN and silicon carbide", "design": {"channel": "GaN", "host": "Al", "guest": "Hf", "share": 0.4, "nitrogen": 0.1}, "what": "one periodic stack of amorphous Al₀.₆Hf₀.₄O₁.₄₆N₀.₁₆ and GaN(0001), with two interfaces", "formula": "Al27Ga120Hf18H18N127O75", "method": "Quenched from the melt with the learned potential PET-MAD, and partly relaxed in r²SCAN with the channel's inner planes held. The barriers use this stack's line-up, HSE06 edges for the channel, and dielectric-dependent PBE0 edges for the vibrating glass. The channel is two mirrored halves, whose backs are capped with hydrogen and face each other across a gap.", "check_against_measurements": {"summary": "Barriers for holes were compared with 18 photoemission values from three groups, mostly of simple oxides on GaN. A change of insulator within one group's values was 0.63 eV off, against 1.03 eV for predicting no change, but among the metal oxides alone it was hardly better than predicting no change. Barriers for electrons failed the same check (1.6 eV off, no better than no change), and oxynitrides, the interface's own dipole and the other properties are unchecked.", "properties": {"barrier for holes": {"bar": "missed, with an error in a change of 0.63 eV, where 0.5 was allowed and predicting no change gives 1.03", "least_change_taken_as_resolved": "0.65 eV"}}, "failed": {"barrier for electrons": "an error in a change of 1.63 eV, against a bar of 0.50 and 1.60 for predicting no change"}}, "known_limit": "Against 12 measured cases on GaN and SiC, ten of this method's conduction edges were within about 0.8 eV, as often high as low. MgO's was about 3 eV too low, and that of an oxide of Al and Ti 1.5 eV too high. So a change in the barrier for electrons between insulators was no better than predicting none.", "caveats": ["By our own rule, a cell is partly crystallised if its cations' strongest Bragg peak is over half a perfect crystal's. Glassy ones have 0.15 to 0.4 of it, and some lie between.", "The hybrid's gaps of these glasses can miss those of real films by about 2 eV either way. Silica's is 9.9 eV against a measured 8.9 (Afanas'ev and Stesmans, 2000), and MgO's barriers on GaN are 2.3 eV for holes and 0.1 for electrons, against a measured 1.2 and 2.8 (Supardan and colleagues, 2019)."], "against_photoemission": "This very pair wasn't compared. In the check's Al₂O₃ on GaN, the insulator's conduction edge over the channel's valence edge is 0.13 eV above the median of 3 series of measurements (whose values span 0.8 eV), and the barrier for holes is within 0.1 eV of the median of 2 series of measurements (whose values span 0.8 eV). In the check's Al₀.₆₄Ti₀.₃₆O₁.₆₈ on GaN, the insulator's conduction edge over the channel's valence edge is 1.55 eV above one group's measured value, and the barrier for holes is 0.66 eV above one group's measured value. Nitrogen moves the valence edge, and this design may miss by another amount.", "quench_ps": 13.8, "partly_crystallised": false, "strongest_bragg_peak_of_the_cations": 0.203, "barriers_ev": {"electrons": 2.584, "holes": 0.375}, "r2scan_gap_at_one_k_point_ev": 1.558, "largest_force_left_ev_angstrom": 0.086, "structure_from_learned_potential": {"lattice_angstrom": [[9.567, 5.524, 0.0], [-9.567, 5.524, 0.0], [0.0, 0.0, 45.906]], "sites_fractional": [["Ga", 0.9974, 0.5007, 0.6089], ["Ga", 0.1627, 0.8306, 0.6093], ["Ga", 0.9982, 0.0068, 0.6102], ["Ga", 0.1702, 0.3341, 0.6105], ["Ga", 0.3256, 0.6619, 0.6103], ["Ga", 0.3254, 0.162, 0.6117], ["Ga", 0.4973, 0.4916, 0.6129], ["Ga", 0.6687, 0.8393, 0.6108], ["Ga", 0.4941, 0.993, 0.61], ["Ga", 0.6602, 0.3279, 0.6089], ["Ga", 0.8306, 0.6675, 0.6147], ["Ga", 0.8327, 0.1727, 0.608], ["N", 0.1625, 0.6651, 0.5955], ["N", 0.3299, 0.9979, 0.5965], ["N", 0.1645, 0.1665, 0.596], ["N", 0.3376, 0.5013, 0.5973], ["N", 0.4966, 0.8268, 0.5972], ["N", 0.4941, 0.3276, 0.5967], ["N", 0.6639, 0.6662, 0.5999], ["N", 0.8322, 0.0037, 0.5959], ["N", 0.6606, 0.1612, 0.5961], ["N", 0.8276, 0.5009, 0.5976], ["N", 0.9943, 0.8345, 0.5988], ["N", 0.0036, 0.3365, 0.5965], ["Ga", 0.1666, 0.6667, 0.5536], ["Ga", 0.333, 0.0003, 0.5544], ["Ga", 0.1669, 0.1667, 0.5541], ["Ga", 0.3346, 0.5003, 0.5547], ["Ga", 0.4996, 0.8322, 0.5545], ["Ga", 0.4985, 0.3325, 0.5545], ["Ga", 0.6663, 0.6661, 0.5558], ["Ga", 0.8334, 0.0001, 0.5538], ["Ga", 0.6654, 0.1656, 0.5538], ["Ga", 0.8325, 0.5009, 0.5547], ["Ga", 0.9987, 0.8331, 0.5551], ["Ga", 0.0015, 0.3341, 0.554], ["N", 0.0, 0.5, 0.5407], ["N", 0.1667, 0.8333, 0.5407], ["N", 0.0, 0.0, 0.5407], ["N", 0.1667, 0.3333, 0.5407], ["N", 0.3333, 0.6667, 0.5407], ["N", 0.3333, 0.1667, 0.5407], ["N", 0.5, 0.5, 0.5407], ["N", 0.6667, 0.8333, 0.5407], ["N", 0.5, 0.0, 0.5407], ["N", 0.6667, 0.3333, 0.5407], ["N", 0.8333, 0.6667, 0.5407], ["N", 0.8333, 0.1667, 0.5407], ["Ga", 0.0, 0.5, 0.498], ["Ga", 0.1667, 0.8333, 0.498], ["Ga", 0.0, 0.0, 0.498], ["Ga", 0.1667, 0.3333, 0.498], ["Ga", 0.3333, 0.6667, 0.498], ["Ga", 0.3333, 0.1667, 0.498], ["Ga", 0.5, 0.5, 0.498], ["Ga", 0.6667, 0.8333, 0.498], ["Ga", 0.5, 0.0, 0.498], ["Ga", 0.6667, 0.3333, 0.498], ["Ga", 0.8333, 0.6667, 0.498], ["Ga", 0.8333, 0.1667, 0.498], ["N", 0.1667, 0.6667, 0.4841], ["N", 0.3333, 1.0, 0.4841], ["N", 0.1667, 0.1667, 0.4841], ["N", 0.3333, 0.5, 0.4841], ["N", 0.5, 0.8333, 0.4841], ["N", 0.5, 0.3333, 0.4841], ["N", 0.6667, 0.6667, 0.4841], ["N", 0.8333, 1.0, 0.4841], ["N", 0.6667, 0.1667, 0.4841], ["N", 0.8333, 0.5, 0.4841], ["N", 0.0, 0.8333, 0.4841], ["N", 1.0, 0.3333, 0.4841], ["Ga", 0.1667, 0.6667, 0.4415], ["Ga", 0.3333, 1.0, 0.4415], ["Ga", 0.1667, 0.1667, 0.4415], ["Ga", 0.3333, 0.5, 0.4415], ["Ga", 0.5, 0.8333, 0.4415], ["Ga", 0.5, 0.3333, 0.4415], ["Ga", 0.6667, 0.6667, 0.4415], ["Ga", 0.8333, 1.0, 0.4415], ["Ga", 0.6667, 0.1667, 0.4415], ["Ga", 0.8333, 0.5, 0.4415], ["Ga", 0.0, 0.8333, 0.4415], ["Ga", 1.0, 0.3333, 0.4415], ["N", 0.0, 0.5, 0.4275], ["N", 0.1667, 0.8333, 0.4275], ["N", 0.0, 0.0, 0.4275], ["N", 0.1667, 0.3333, 0.4275], ["N", 0.3333, 0.6667, 0.4275], ["N", 0.3333, 0.1667, 0.4275], ["N", 0.5, 0.5, 0.4275], ["N", 0.6667, 0.8333, 0.4275], ["N", 0.5, 0.0, 0.4275], ["N", 0.6667, 0.3333, 0.4275], ["N", 0.8333, 0.6667, 0.4275], ["N", 0.8333, 0.1667, 0.4275], ["Ga", 0.0, 0.5, 0.3849], ["Ga", 0.1667, 0.8333, 0.3849], ["Ga", 0.0, 0.0, 0.3849], ["Ga", 0.1667, 0.3333, 0.3849], ["Ga", 0.3333, 0.6667, 0.3849], ["Ga", 0.3333, 0.1667, 0.3849], ["Ga", 0.5, 0.5, 0.3849], ["Ga", 0.6667, 0.8333, 0.3849], ["Ga", 0.5, 0.0, 0.3849], ["Ga", 0.6667, 0.3333, 0.3849], ["Ga", 0.8333, 0.6667, 0.3849], ["Ga", 0.8333, 0.1667, 0.3849], ["N", 0.1667, 0.6667, 0.371], ["N", 0.3333, 1.0, 0.371], ["N", 0.1667, 0.1667, 0.371], ["N", 0.3333, 0.5, 0.371], ["N", 0.5, 0.8333, 0.371], ["N", 0.5, 0.3333, 0.371], ["N", 0.6667, 0.6667, 0.371], ["N", 0.8333, 1.0, 0.371], ["N", 0.6667, 0.1667, 0.371], ["N", 0.8333, 0.5, 0.371], ["N", 0.0, 0.8333, 0.371], ["N", 1.0, 0.3333, 0.371], ["H", 0.3333, 1.0, 0.3487], ["H", 0.1667, 0.1667, 0.3487], ["H", 0.3333, 0.5, 0.3487], ["H", 0.5, 0.8333, 0.3487], ["H", 0.6667, 0.6667, 0.3487], ["H", 0.6667, 0.1667, 0.3487], ["H", 0.8333, 0.5, 0.3487], ["H", 0.0, 0.8333, 0.3487], ["H", 1.0, 0.3333, 0.3487], ["Ga", 0.0052, 0.5011, 0.0006], ["Ga", 0.1724, 0.8283, 0.9961], ["Ga", 0.0038, 0.9992, 0.0013], ["Ga", 0.1599, 0.3272, 0.9971], ["Ga", 0.3339, 0.6603, 0.0016], ["Ga", 0.3285, 0.1669, 0.0008], ["Ga", 0.5024, 0.4983, 0.9991], ["Ga", 0.6768, 0.8333, 0.0017], ["Ga", 0.4978, 0.9957, 0.0074], ["Ga", 0.6684, 0.3306, 0.0059], ["Ga", 0.8392, 0.6667, 0.9972], ["Ga", 0.835, 0.1646, 0.9996], ["N", 0.1702, 0.6661, 0.0146], ["N", 0.3321, 0.9999, 0.0132], ["N", 0.1652, 0.1683, 0.0151], ["N", 0.3312, 0.4903, 0.0132], ["N", 0.5046, 0.8318, 0.0145], ["N", 0.5016, 0.3307, 0.0138], ["N", 0.6709, 0.6613, 0.0141], ["N", 0.8377, 0.0022, 0.0149], ["N", 0.6653, 0.1628, 0.0151], ["N", 0.8347, 0.4987, 0.0133], ["N", 0.0066, 0.8304, 0.0129], ["N", 0.0007, 0.3329, 0.0143], ["Ga", 0.167, 0.6673, 0.0566], ["Ga", 0.3304, 0.9993, 0.0568], ["Ga", 0.1655, 0.1676, 0.0568], ["Ga", 0.3321, 0.4971, 0.056], ["Ga", 0.5006, 0.8313, 0.0576], ["Ga", 0.499, 0.3335, 0.057], ["Ga", 0.6677, 0.6652, 0.0563], ["Ga", 0.8346, 0.0008, 0.0569], ["Ga", 0.6683, 0.1667, 0.0583], ["Ga", 0.8354, 0.5022, 0.0568], ["Ga", 0.001, 0.8327, 0.0556], ["Ga", 0.0013, 0.3336, 0.0563], ["N", 0.0, 0.5, 0.0705], ["N", 0.1667, 0.8333, 0.0705], ["N", 0.0, 0.0, 0.0705], ["N", 0.1667, 0.3333, 0.0705], ["N", 0.3333, 0.6667, 0.0705], ["N", 0.3333, 0.1667, 0.0705], ["N", 0.5, 0.5, 0.0705], ["N", 0.6667, 0.8333, 0.0705], ["N", 0.5, 0.0, 0.0705], ["N", 0.6667, 0.3333, 0.0705], ["N", 0.8333, 0.6667, 0.0705], ["N", 0.8333, 0.1667, 0.0705], ["Ga", 0.0, 0.5, 0.1132], ["Ga", 0.1667, 0.8333, 0.1132], ["Ga", 0.0, 0.0, 0.1132], ["Ga", 0.1667, 0.3333, 0.1132], ["Ga", 0.3333, 0.6667, 0.1132], ["Ga", 0.3333, 0.1667, 0.1132], ["Ga", 0.5, 0.5, 0.1132], ["Ga", 0.6667, 0.8333, 0.1132], ["Ga", 0.5, 0.0, 0.1132], ["Ga", 0.6667, 0.3333, 0.1132], ["Ga", 0.8333, 0.6667, 0.1132], ["Ga", 0.8333, 0.1667, 0.1132], ["N", 0.1667, 0.6667, 0.1271], ["N", 0.3333, 1.0, 0.1271], ["N", 0.1667, 0.1667, 0.1271], ["N", 0.3333, 0.5, 0.1271], ["N", 0.5, 0.8333, 0.1271], ["N", 0.5, 0.3333, 0.1271], ["N", 0.6667, 0.6667, 0.1271], ["N", 0.8333, 1.0, 0.1271], ["N", 0.6667, 0.1667, 0.1271], ["N", 0.8333, 0.5, 0.1271], ["N", 0.0, 0.8333, 0.1271], ["N", 1.0, 0.3333, 0.1271], ["Ga", 0.1667, 0.6667, 0.1697], ["Ga", 0.3333, 1.0, 0.1697], ["Ga", 0.1667, 0.1667, 0.1697], ["Ga", 0.3333, 0.5, 0.1697], ["Ga", 0.5, 0.8333, 0.1697], ["Ga", 0.5, 0.3333, 0.1697], ["Ga", 0.6667, 0.6667, 0.1697], ["Ga", 0.8333, 1.0, 0.1697], ["Ga", 0.6667, 0.1667, 0.1697], ["Ga", 0.8333, 0.5, 0.1697], ["Ga", 0.0, 0.8333, 0.1697], ["Ga", 1.0, 0.3333, 0.1697], ["N", 0.0, 0.5, 0.1837], ["N", 0.1667, 0.8333, 0.1837], ["N", 0.0, 0.0, 0.1837], ["N", 0.1667, 0.3333, 0.1837], ["N", 0.3333, 0.6667, 0.1837], ["N", 0.3333, 0.1667, 0.1837], ["N", 0.5, 0.5, 0.1837], ["N", 0.6667, 0.8333, 0.1837], ["N", 0.5, 0.0, 0.1837], ["N", 0.6667, 0.3333, 0.1837], ["N", 0.8333, 0.6667, 0.1837], ["N", 0.8333, 0.1667, 0.1837], ["Ga", 0.0, 0.5, 0.2263], ["Ga", 0.1667, 0.8333, 0.2263], ["Ga", 0.0, 0.0, 0.2263], ["Ga", 0.1667, 0.3333, 0.2263], ["Ga", 0.3333, 0.6667, 0.2263], ["Ga", 0.3333, 0.1667, 0.2263], ["Ga", 0.5, 0.5, 0.2263], ["Ga", 0.6667, 0.8333, 0.2263], ["Ga", 0.5, 0.0, 0.2263], ["Ga", 0.6667, 0.3333, 0.2263], ["Ga", 0.8333, 0.6667, 0.2263], ["Ga", 0.8333, 0.1667, 0.2263], ["N", 0.1667, 0.6667, 0.2402], ["N", 0.3333, 1.0, 0.2402], ["N", 0.1667, 0.1667, 0.2402], ["N", 0.3333, 0.5, 0.2402], ["N", 0.5, 0.8333, 0.2402], ["N", 0.5, 0.3333, 0.2402], ["N", 0.6667, 0.6667, 0.2402], ["N", 0.8333, 1.0, 0.2402], ["N", 0.6667, 0.1667, 0.2402], ["N", 0.8333, 0.5, 0.2402], ["N", 0.0, 0.8333, 0.2402], ["N", 1.0, 0.3333, 0.2402], ["H", 0.3333, 1.0, 0.2625], ["H", 0.1667, 0.1667, 0.2625], ["H", 0.3333, 0.5, 0.2625], ["H", 0.5, 0.8333, 0.2625], ["H", 0.6667, 0.6667, 0.2625], ["H", 0.6667, 0.1667, 0.2625], ["H", 0.8333, 0.5, 0.2625], ["H", 0.0, 0.8333, 0.2625], ["H", 1.0, 0.3333, 0.2625], ["O", 0.214, 0.3416, 0.6493], ["O", 0.4499, 0.5092, 0.7113], ["O", 0.8565, 0.3617, 0.7015], ["O", 0.6318, 0.1481, 0.7271], ["O", 0.3854, 0.3774, 0.7806], ["Al", 0.8422, 0.0622, 0.6648], ["O", 0.0427, 0.6744, 0.6974], ["O", 0.6148, 0.3955, 0.6977], ["O", 0.776, 0.5267, 0.9001], ["O", 0.0258, 0.0089, 0.962], ["O", 0.4576, 0.942, 0.6491], ["Al", 0.7452, 0.1681, 0.8488], ["N", 0.3152, 0.1394, 0.6528], ["O", 0.2928, 0.2624, 0.9146], ["Al", 0.9544, 0.7598, 0.6852], ["O", 0.1635, 0.5388, 0.699], ["Hf", 0.1968, 0.7304, 0.731], ["Al", 0.2446, 0.0605, 0.8248], ["Al", 0.9571, 0.3304, 0.9454], ["O", 0.7134, 0.8499, 0.8096], ["Al", 0.8287, 0.3491, 0.664], ["O", 0.068, 0.8004, 0.7479], ["O", 0.5241, 0.6794, 0.8591], ["O", 0.5088, 0.4959, 0.9589], ["O", 0.5893, 0.9393, 0.7018], ["O", 0.9178, 0.2272, 0.8568], ["O", 0.4324, 0.6642, 0.7909], ["O", 0.9334, 0.9359, 0.849], ["Al", 0.8057, 0.5574, 0.8231], ["Hf", 0.1488, 0.6987, 0.8231], ["O", 0.979, 0.501, 0.6494], ["O", 0.6721, 0.7251, 0.7542], ["Hf", 0.5298, 0.8196, 0.8307], ["Al", 0.2455, 0.5646, 0.7801], ["O", 0.4404, 0.144, 0.825], ["O", 0.7085, 0.8221, 0.9635], ["Hf", 0.6393, 0.597, 0.8834], ["O", 0.4836, 0.9313, 0.7989], ["O", 0.8409, 0.2059, 0.6487], ["Al", 0.4717, 0.0014, 0.7143], ["O", 0.8771, 0.1097, 0.7016], ["O", 0.5098, 0.6772, 0.6705], ["O", 0.2711, 0.6274, 0.6496], ["Hf", 0.8966, 0.8493, 0.9323], ["Hf", 0.9688, 0.6045, 0.9237], ["O", 0.8161, 0.1916, 0.9621], ["O", 0.1951, 0.6944, 0.7808], ["O", 0.9532, 0.5492, 0.8304], ["O", 0.9902, 0.0614, 0.6496], ["Hf", 0.0955, 0.2948, 0.8392], ["Al", 0.555, 0.1143, 0.7989], ["Al", 0.7547, 0.8849, 0.7725], ["Al", 0.1468, 0.1627, 0.9399], ["Al", 0.711, 0.3439, 0.9049], ["O", 0.8796, 0.3756, 0.9159], ["Al", 0.543, 0.3648, 0.7841], ["O", 0.0054, 0.7878, 0.9083], ["O", 0.0332, 0.2052, 0.7982], ["O", 0.1525, 0.1179, 0.7357], ["Al", 0.5519, 0.289, 0.8474], ["O", 0.1689, 0.3055, 0.7006], ["O", 0.171, 0.8805, 0.8308], ["Al", 0.46, 0.836, 0.7656], ["O", 0.4924, 0.3758, 0.8691], ["O", 0.129, 0.4684, 0.8116], ["O", 0.2216, 0.8186, 0.9587], ["Al", 0.5026, 0.2671, 0.67], ["O", 0.4532, 0.5383, 0.9064], ["N", 0.7162, 0.7599, 0.9097], ["O", 0.8211, 0.6793, 0.6559], ["O", 0.9166, 0.908, 0.7635], ["Al", 0.7337, 0.0667, 0.7269], ["Al", 0.0569, 0.0263, 0.8737], ["Al", 0.441, 0.3288, 0.9389], ["N", 0.139, 0.4081, 0.7564], ["O", 0.3634, 0.6636, 0.9628], ["Al", 0.0947, 0.9662, 0.7576], ["O", 0.3154, 0.7218, 0.8463], ["Hf", 0.0197, 0.3365, 0.7182], ["O", 0.1038, 0.2939, 0.9559], ["O", 0.6965, 0.9134, 0.6496], ["O", 0.6713, 0.262, 0.8685], ["Hf", 0.545, 0.6917, 0.9372], ["O", 0.7591, 0.6503, 0.8477], ["N", 0.6355, 0.4864, 0.7548], ["O", 0.1639, 0.8104, 0.6493], ["O", 0.3756, 0.9155, 0.7461], ["O", 0.3601, 0.676, 0.7431], ["N", 0.2026, 0.1636, 0.8525], ["Hf", 0.1803, 0.2452, 0.769], ["O", 0.311, 0.8408, 0.6952], ["Hf", 0.1532, 0.134, 0.6785], ["O", 0.1653, 0.632, 0.9103], ["Hf", 0.6314, 0.5823, 0.6846], ["O", 0.5724, 0.2962, 0.9288], ["Al", 0.3139, 0.3171, 0.8781], ["O", 0.8096, 0.6919, 0.7102], ["O", 0.5542, 0.2234, 0.7709], ["Al", 0.829, 0.8051, 0.8268], ["Hf", 0.3054, 0.4978, 0.6783], ["O", 0.4343, 0.1066, 0.692], ["O", 0.8726, 0.2106, 0.7502], ["O", 0.8582, 0.7023, 0.7991], ["O", 0.624, 0.9924, 0.8516], ["Al", 0.315, 0.964, 0.6669], ["Al", 0.2885, 0.7332, 0.938], ["O", 0.6525, 0.947, 0.7571], ["Hf", 0.487, 0.5626, 0.7533], ["O", 0.0293, 0.0486, 0.91], ["Al", 0.1333, 0.6443, 0.6683], ["O", 0.508, 0.4445, 0.6528], ["O", 0.8836, 0.6796, 0.9576], ["Hf", 0.8384, 0.6703, 0.755], ["O", 0.6609, 0.3055, 0.6495], ["O", 0.3092, 0.2027, 0.9631], ["O", 0.0119, 0.5008, 0.9608], ["O", 0.7389, 0.2103, 0.8103], ["N", 0.8799, 0.4735, 0.7608], ["O", 0.0724, 0.9378, 0.6886], ["Al", 0.5334, 0.8505, 0.6689], ["O", 0.1941, 0.0718, 0.7884], ["Hf", 0.7025, 0.3501, 0.7346], ["Hf", 0.3359, 0.6183, 0.882], ["Hf", 0.933, 0.3469, 0.784], ["O", 0.6377, 0.409, 0.8177], ["O", 0.4375, 0.7729, 0.9151], ["N", 0.2293, 0.4196, 0.8698]]}, "structure_after_r2scan": {"lattice_angstrom": [[9.567, 5.524, 0.0], [-9.567, 5.524, 0.0], [0.0, 0.0, 45.906]], "sites_fractional": [["Ga", 0.999, 0.503, 0.6093], ["Ga", 0.1646, 0.8331, 0.6096], ["Ga", 0.0004, 0.0103, 0.6111], ["Ga", 0.1726, 0.3368, 0.6113], ["Ga", 0.3267, 0.6639, 0.6108], ["Ga", 0.327, 0.1645, 0.612], ["Ga", 0.4989, 0.494, 0.6132], ["Ga", 0.6708, 0.8418, 0.6113], ["Ga", 0.4962, 0.9955, 0.6102], ["Ga", 0.6615, 0.3303, 0.6092], ["Ga", 0.8321, 0.67, 0.6149], ["Ga", 0.8344, 0.1747, 0.6086], ["N", 0.1638, 0.6672, 0.5955], ["N", 0.3318, 0.0, 0.5966], ["N", 0.166, 0.169, 0.5963], ["N", 0.339, 0.5038, 0.5973], ["N", 0.4983, 0.829, 0.5974], ["N", 0.4957, 0.3298, 0.5967], ["N", 0.6656, 0.6689, 0.5999], ["N", 0.8344, 0.0062, 0.5962], ["N", 0.6628, 0.1636, 0.5962], ["N", 0.829, 0.5027, 0.5977], ["N", 0.9962, 0.8377, 0.599], ["N", 0.0054, 0.3387, 0.5968], ["Ga", 0.1667, 0.6668, 0.5539], ["Ga", 0.3333, 0.0007, 0.5546], ["Ga", 0.1669, 0.167, 0.5545], ["Ga", 0.3348, 0.5007, 0.5551], ["Ga", 0.4997, 0.8323, 0.5548], ["Ga", 0.4986, 0.3327, 0.5547], ["Ga", 0.6663, 0.6664, 0.5561], ["Ga", 0.8338, 0.0005, 0.5542], ["Ga", 0.6656, 0.1658, 0.5541], ["Ga", 0.8326, 0.5012, 0.5549], ["Ga", 0.9987, 0.8337, 0.5555], ["Ga", 0.0019, 0.3344, 0.5544], ["N", 0.0, 0.5, 0.5407], ["N", 0.1667, 0.8333, 0.5407], ["N", 0.0, 0.0, 0.5407], ["N", 0.1667, 0.3333, 0.5407], ["N", 0.3333, 0.6667, 0.5407], ["N", 0.3333, 0.1667, 0.5407], ["N", 0.5, 0.5, 0.5407], ["N", 0.6667, 0.8333, 0.5407], ["N", 0.5, 0.0, 0.5407], ["N", 0.6667, 0.3333, 0.5407], ["N", 0.8333, 0.6667, 0.5407], ["N", 0.8333, 0.1667, 0.5407], ["Ga", 0.0, 0.5, 0.498], ["Ga", 0.1667, 0.8333, 0.498], ["Ga", 0.0, 0.0, 0.498], ["Ga", 0.1667, 0.3333, 0.498], ["Ga", 0.3333, 0.6667, 0.498], ["Ga", 0.3333, 0.1667, 0.498], ["Ga", 0.5, 0.5, 0.498], ["Ga", 0.6667, 0.8333, 0.498], ["Ga", 0.5, 0.0, 0.498], ["Ga", 0.6667, 0.3333, 0.498], ["Ga", 0.8333, 0.6667, 0.498], ["Ga", 0.8333, 0.1667, 0.498], ["N", 0.1667, 0.6667, 0.4841], ["N", 0.3333, 1.0, 0.4841], ["N", 0.1667, 0.1667, 0.4841], ["N", 0.3333, 0.5, 0.4841], ["N", 0.5, 0.8333, 0.4841], ["N", 0.5, 0.3333, 0.4841], ["N", 0.6667, 0.6667, 0.4841], ["N", 0.8333, 1.0, 0.4841], ["N", 0.6667, 0.1667, 0.4841], ["N", 0.8333, 0.5, 0.4841], ["N", 0.0, 0.8333, 0.4841], ["N", 1.0, 0.3333, 0.4841], ["Ga", 0.1667, 0.6667, 0.4415], ["Ga", 0.3333, 1.0, 0.4415], ["Ga", 0.1667, 0.1667, 0.4415], ["Ga", 0.3333, 0.5, 0.4415], ["Ga", 0.5, 0.8333, 0.4415], ["Ga", 0.5, 0.3333, 0.4415], ["Ga", 0.6667, 0.6667, 0.4415], ["Ga", 0.8333, 1.0, 0.4415], ["Ga", 0.6667, 0.1667, 0.4415], ["Ga", 0.8333, 0.5, 0.4415], ["Ga", 0.0, 0.8333, 0.4415], ["Ga", 1.0, 0.3333, 0.4415], ["N", 0.0, 0.5, 0.4275], ["N", 0.1667, 0.8333, 0.4275], ["N", 0.0, 0.0, 0.4275], ["N", 0.1667, 0.3333, 0.4275], ["N", 0.3333, 0.6667, 0.4275], ["N", 0.3333, 0.1667, 0.4275], ["N", 0.5, 0.5, 0.4275], ["N", 0.6667, 0.8333, 0.4275], ["N", 0.5, 0.0, 0.4275], ["N", 0.6667, 0.3333, 0.4275], ["N", 0.8333, 0.6667, 0.4275], ["N", 0.8333, 0.1667, 0.4275], ["Ga", 0.0, 0.5, 0.3849], ["Ga", 0.1667, 0.8333, 0.3849], ["Ga", 0.0, 0.0, 0.3849], ["Ga", 0.1667, 0.3333, 0.3849], ["Ga", 0.3333, 0.6667, 0.3849], ["Ga", 0.3333, 0.1667, 0.3849], ["Ga", 0.5, 0.5, 0.3849], ["Ga", 0.6667, 0.8333, 0.3849], ["Ga", 0.5, 0.0, 0.3849], ["Ga", 0.6667, 0.3333, 0.3849], ["Ga", 0.8333, 0.6667, 0.3849], ["Ga", 0.8333, 0.1667, 0.3849], ["N", 0.1667, 0.6667, 0.371], ["N", 0.3333, 1.0, 0.371], ["N", 0.1667, 0.1667, 0.371], ["N", 0.3333, 0.5, 0.371], ["N", 0.5, 0.8333, 0.371], ["N", 0.5, 0.3333, 0.371], ["N", 0.6667, 0.6667, 0.371], ["N", 0.8333, 1.0, 0.371], ["N", 0.6667, 0.1667, 0.371], ["N", 0.8333, 0.5, 0.371], ["N", 0.0, 0.8333, 0.371], ["N", 1.0, 0.3333, 0.371], ["H", 0.3333, 1.0, 0.3487], ["H", 0.1667, 0.1667, 0.3487], ["H", 0.3333, 0.5, 0.3487], ["H", 0.5, 0.8333, 0.3487], ["H", 0.6667, 0.6667, 0.3487], ["H", 0.6667, 0.1667, 0.3487], ["H", 0.8333, 0.5, 0.3487], ["H", 0.0, 0.8333, 0.3487], ["H", 1.0, 0.3333, 0.3487], ["Ga", 0.0042, 0.5015, 0.0004], ["Ga", 0.171, 0.8287, 0.9961], ["Ga", 0.0034, 0.0001, 0.0011], ["Ga", 0.1592, 0.3278, 0.9968], ["Ga", 0.3324, 0.6608, 0.0013], ["Ga", 0.3278, 0.168, 0.0005], ["Ga", 0.5015, 0.4993, 0.999], ["Ga", 0.676, 0.8344, 0.0015], ["Ga", 0.4976, 0.9967, 0.0066], ["Ga", 0.668, 0.3315, 0.005], ["Ga", 0.8382, 0.6679, 0.9971], ["Ga", 0.8345, 0.1652, 0.9995], ["N", 0.1693, 0.6668, 0.0147], ["N", 0.3317, 0.0008, 0.0131], ["N", 0.1647, 0.1692, 0.0151], ["N", 0.3306, 0.4914, 0.0132], ["N", 0.5036, 0.8324, 0.0143], ["N", 0.5013, 0.3317, 0.0137], ["N", 0.6702, 0.6623, 0.014], ["N", 0.8375, 0.0029, 0.0149], ["N", 0.6649, 0.1638, 0.0149], ["N", 0.8341, 0.4996, 0.0132], ["N", 0.0056, 0.8313, 0.0129], ["N", 0.0004, 0.3336, 0.0143], ["Ga", 0.1669, 0.6673, 0.0564], ["Ga", 0.3304, 0.9995, 0.0565], ["Ga", 0.1654, 0.1679, 0.0566], ["Ga", 0.3318, 0.497, 0.0557], ["Ga", 0.5006, 0.8315, 0.0573], ["Ga", 0.4991, 0.3336, 0.0567], ["Ga", 0.6676, 0.6653, 0.0561], ["Ga", 0.8346, 0.0009, 0.0567], ["Ga", 0.6681, 0.1668, 0.0579], ["Ga", 0.8351, 0.5022, 0.0565], ["Ga", 0.001, 0.8328, 0.0554], ["Ga", 0.0015, 0.3337, 0.0561], ["N", 0.0, 0.5, 0.0705], ["N", 0.1667, 0.8333, 0.0705], ["N", 0.0, 0.0, 0.0705], ["N", 0.1667, 0.3333, 0.0705], ["N", 0.3333, 0.6667, 0.0705], ["N", 0.3333, 0.1667, 0.0705], ["N", 0.5, 0.5, 0.0705], ["N", 0.6667, 0.8333, 0.0705], ["N", 0.5, 0.0, 0.0705], ["N", 0.6667, 0.3333, 0.0705], ["N", 0.8333, 0.6667, 0.0705], ["N", 0.8333, 0.1667, 0.0705], ["Ga", 0.0, 0.5, 0.1132], ["Ga", 0.1667, 0.8333, 0.1132], ["Ga", 0.0, 0.0, 0.1132], ["Ga", 0.1667, 0.3333, 0.1132], ["Ga", 0.3333, 0.6667, 0.1132], ["Ga", 0.3333, 0.1667, 0.1132], ["Ga", 0.5, 0.5, 0.1132], ["Ga", 0.6667, 0.8333, 0.1132], ["Ga", 0.5, 0.0, 0.1132], ["Ga", 0.6667, 0.3333, 0.1132], ["Ga", 0.8333, 0.6667, 0.1132], ["Ga", 0.8333, 0.1667, 0.1132], ["N", 0.1667, 0.6667, 0.1271], ["N", 0.3333, 1.0, 0.1271], ["N", 0.1667, 0.1667, 0.1271], ["N", 0.3333, 0.5, 0.1271], ["N", 0.5, 0.8333, 0.1271], ["N", 0.5, 0.3333, 0.1271], ["N", 0.6667, 0.6667, 0.1271], ["N", 0.8333, 1.0, 0.1271], ["N", 0.6667, 0.1667, 0.1271], ["N", 0.8333, 0.5, 0.1271], ["N", 0.0, 0.8333, 0.1271], ["N", 1.0, 0.3333, 0.1271], ["Ga", 0.1667, 0.6667, 0.1697], ["Ga", 0.3333, 1.0, 0.1697], ["Ga", 0.1667, 0.1667, 0.1697], ["Ga", 0.3333, 0.5, 0.1697], ["Ga", 0.5, 0.8333, 0.1697], ["Ga", 0.5, 0.3333, 0.1697], ["Ga", 0.6667, 0.6667, 0.1697], ["Ga", 0.8333, 1.0, 0.1697], ["Ga", 0.6667, 0.1667, 0.1697], ["Ga", 0.8333, 0.5, 0.1697], ["Ga", 0.0, 0.8333, 0.1697], ["Ga", 1.0, 0.3333, 0.1697], ["N", 0.0, 0.5, 0.1837], ["N", 0.1667, 0.8333, 0.1837], ["N", 0.0, 0.0, 0.1837], ["N", 0.1667, 0.3333, 0.1837], ["N", 0.3333, 0.6667, 0.1837], ["N", 0.3333, 0.1667, 0.1837], ["N", 0.5, 0.5, 0.1837], ["N", 0.6667, 0.8333, 0.1837], ["N", 0.5, 0.0, 0.1837], ["N", 0.6667, 0.3333, 0.1837], ["N", 0.8333, 0.6667, 0.1837], ["N", 0.8333, 0.1667, 0.1837], ["Ga", 0.0, 0.5, 0.2263], ["Ga", 0.1667, 0.8333, 0.2263], ["Ga", 0.0, 0.0, 0.2263], ["Ga", 0.1667, 0.3333, 0.2263], ["Ga", 0.3333, 0.6667, 0.2263], ["Ga", 0.3333, 0.1667, 0.2263], ["Ga", 0.5, 0.5, 0.2263], ["Ga", 0.6667, 0.8333, 0.2263], ["Ga", 0.5, 0.0, 0.2263], ["Ga", 0.6667, 0.3333, 0.2263], ["Ga", 0.8333, 0.6667, 0.2263], ["Ga", 0.8333, 0.1667, 0.2263], ["N", 0.1667, 0.6667, 0.2402], ["N", 0.3333, 1.0, 0.2402], ["N", 0.1667, 0.1667, 0.2402], ["N", 0.3333, 0.5, 0.2402], ["N", 0.5, 0.8333, 0.2402], ["N", 0.5, 0.3333, 0.2402], ["N", 0.6667, 0.6667, 0.2402], ["N", 0.8333, 1.0, 0.2402], ["N", 0.6667, 0.1667, 0.2402], ["N", 0.8333, 0.5, 0.2402], ["N", 0.0, 0.8333, 0.2402], ["N", 1.0, 0.3333, 0.2402], ["H", 0.3333, 1.0, 0.2625], ["H", 0.1667, 0.1667, 0.2625], ["H", 0.3333, 0.5, 0.2625], ["H", 0.5, 0.8333, 0.2625], ["H", 0.6667, 0.6667, 0.2625], ["H", 0.6667, 0.1667, 0.2625], ["H", 0.8333, 0.5, 0.2625], ["H", 0.0, 0.8333, 0.2625], ["H", 1.0, 0.3333, 0.2625], ["O", 0.2236, 0.3504, 0.6495], ["O", 0.4512, 0.516, 0.7114], ["O", 0.8563, 0.3667, 0.7016], ["O", 0.6319, 0.1526, 0.7272], ["O", 0.3859, 0.3844, 0.7803], ["Al", 0.8463, 0.0676, 0.6656], ["O", 0.0426, 0.6805, 0.6975], ["O", 0.6143, 0.3989, 0.6979], ["O", 0.7751, 0.5286, 0.8999], ["O", 0.0264, 0.0115, 0.9619], ["O", 0.4615, 0.9475, 0.6493], ["Al", 0.7466, 0.175, 0.8488], ["N", 0.3166, 0.1415, 0.6529], ["O", 0.2924, 0.2661, 0.9145], ["Al", 0.9532, 0.7643, 0.6854], ["O", 0.1636, 0.5465, 0.6996], ["Hf", 0.1993, 0.7373, 0.7312], ["Al", 0.2448, 0.0649, 0.8241], ["Al", 0.9549, 0.3314, 0.9452], ["O", 0.7157, 0.857, 0.8099], ["Al", 0.83, 0.3528, 0.6644], ["O", 0.0701, 0.8072, 0.7477], ["O", 0.5255, 0.6849, 0.859], ["O", 0.5076, 0.4985, 0.959], ["O", 0.5914, 0.9446, 0.702], ["O", 0.9199, 0.2361, 0.8563], ["O", 0.4352, 0.6724, 0.7911], ["O", 0.9338, 0.9398, 0.8494], ["Al", 0.8051, 0.5628, 0.8227], ["Hf", 0.149, 0.7022, 0.8227], ["O", 0.9794, 0.5052, 0.6496], ["O", 0.6749, 0.7315, 0.7549], ["Hf", 0.5314, 0.8265, 0.8307], ["Al", 0.2481, 0.5709, 0.78], ["O", 0.4405, 0.1489, 0.8249], ["O", 0.7073, 0.8259, 0.9633], ["Hf", 0.6383, 0.6009, 0.8829], ["O", 0.4858, 0.938, 0.7989], ["O", 0.8442, 0.2105, 0.649], ["Al", 0.4728, 0.0059, 0.7145], ["O", 0.8778, 0.1148, 0.7023], ["O", 0.5104, 0.6813, 0.6698], ["O", 0.2698, 0.6309, 0.6498], ["Hf", 0.8961, 0.8522, 0.9318], ["Hf", 0.9664, 0.6058, 0.9235], ["O", 0.8148, 0.1925, 0.9621], ["O", 0.1964, 0.6999, 0.7805], ["O", 0.9515, 0.5507, 0.8289], ["O", 0.9959, 0.0702, 0.6502], ["Hf", 0.0977, 0.3025, 0.8388], ["Al", 0.5554, 0.1204, 0.7989], ["Al", 0.7585, 0.8922, 0.7728], ["Al", 0.1466, 0.1653, 0.9396], ["Al", 0.7094, 0.3463, 0.9048], ["O", 0.8768, 0.3755, 0.916], ["Al", 0.5422, 0.3705, 0.7839], ["O", 0.0049, 0.7896, 0.9085], ["O", 0.0402, 0.2115, 0.7983], ["O", 0.1591, 0.1247, 0.7343], ["Al", 0.5521, 0.2943, 0.8471], ["O", 0.1654, 0.312, 0.7006], ["O", 0.171, 0.8842, 0.8297], ["Al", 0.4626, 0.8418, 0.7658], ["O", 0.4933, 0.3801, 0.8693], ["O", 0.1314, 0.477, 0.8116], ["O", 0.2187, 0.8192, 0.9587], ["Al", 0.5048, 0.2718, 0.6702], ["O", 0.4535, 0.5428, 0.9065], ["N", 0.7148, 0.7624, 0.9098], ["O", 0.8232, 0.684, 0.6556], ["O", 0.9206, 0.9184, 0.7629], ["Al", 0.7352, 0.0732, 0.7276], ["Al", 0.0578, 0.0347, 0.8734], ["Al", 0.4402, 0.3329, 0.9387], ["N", 0.1401, 0.4139, 0.7566], ["O", 0.3582, 0.663, 0.9626], ["Al", 0.0976, 0.9733, 0.7569], ["O", 0.316, 0.7272, 0.8462], ["Hf", 0.0187, 0.3435, 0.719], ["O", 0.1022, 0.2956, 0.9559], ["O", 0.7008, 0.9194, 0.6498], ["O", 0.6709, 0.2668, 0.8684], ["Hf", 0.5434, 0.6959, 0.9368], ["O", 0.7607, 0.6555, 0.8476], ["N", 0.6354, 0.4919, 0.7545], ["O", 0.1673, 0.8154, 0.6493], ["O", 0.3775, 0.9208, 0.7464], ["O", 0.3626, 0.6821, 0.7431], ["N", 0.2044, 0.1683, 0.8522], ["Hf", 0.183, 0.2517, 0.7684], ["O", 0.3127, 0.8467, 0.6953], ["Hf", 0.1575, 0.139, 0.6804], ["O", 0.1624, 0.6331, 0.9101], ["Hf", 0.6313, 0.5848, 0.6851], ["O", 0.5728, 0.2998, 0.9295], ["Al", 0.3146, 0.3208, 0.8779], ["O", 0.8087, 0.699, 0.7101], ["O", 0.5541, 0.229, 0.771], ["Al", 0.83, 0.8107, 0.827], ["Hf", 0.3053, 0.5048, 0.6793], ["O", 0.4351, 0.1117, 0.6924], ["O", 0.8716, 0.2198, 0.7509], ["O", 0.858, 0.7087, 0.7989], ["O", 0.6264, 0.999, 0.8518], ["Al", 0.3181, 0.969, 0.667], ["Al", 0.2859, 0.7346, 0.9376], ["O", 0.6547, 0.9525, 0.7574], ["Hf", 0.4903, 0.5708, 0.7537], ["O", 0.0294, 0.0529, 0.9098], ["Al", 0.1333, 0.6495, 0.6688], ["O", 0.516, 0.4483, 0.6523], ["O", 0.8811, 0.6808, 0.9577], ["Hf", 0.8399, 0.6767, 0.755], ["O", 0.6621, 0.3068, 0.6496], ["O", 0.3088, 0.2059, 0.963], ["O", 0.0102, 0.5013, 0.9608], ["O", 0.7389, 0.217, 0.8104], ["N", 0.8798, 0.4804, 0.7607], ["O", 0.071, 0.9417, 0.6884], ["Al", 0.5377, 0.8561, 0.6692], ["O", 0.1973, 0.0787, 0.7876], ["Hf", 0.701, 0.3537, 0.7351], ["Hf", 0.3364, 0.6226, 0.8816], ["Hf", 0.9345, 0.3583, 0.7847], ["O", 0.6367, 0.415, 0.8175], ["O", 0.4363, 0.778, 0.9152], ["N", 0.2332, 0.4254, 0.8693]]}, "definitions": "The barrier for holes is the channel's valence edge less the insulator's, and that for electrons is the insulator's conduction edge less the channel's. By our own rule, the glass's valence edge passes over one filled level for every 20 anions, which in oxides usually puts it 0.2 to 0.7 eV under the highest, and with nitrogen can put it further. Its conduction edge passes over up to as many empty levels that are spread over fewer than ten atoms.", "run_times": ["r²SCAN and HSE06 on the channel's crystal (4 atoms): 11 s on 16 vCPUs (Intel Xeon).", "melt, quench and vibrations of the glass with PET-MAD, 6 runs (118 atoms): 2,426 to 2,753 s each on 4 vCPUs (AMD EPYC).", "r²SCAN relaxation of the glass in the DFT code, 6 runs (118 atoms): 127 to 663 s each on 16 vCPUs (AMD EPYC, Intel Xeon).", "levels of the glass in the DFT code, once with HSE06 and twice with dielectric-dependent PBE0, 6 runs (118 atoms): 351 to 636 s each on 16 vCPUs (AMD EPYC, Intel Xeon).", "melt and quench of the insulator on the channel with PET-MAD, 10 runs (295 atoms): 734 to 1,758 s each on 16 vCPUs (AMD EPYC, Intel Xeon).", "r²SCAN relaxation of the stack in the DFT code, 10 runs (385 atoms): 354 to 720 s each on 16 vCPUs (AMD EPYC, Intel Xeon)."]}